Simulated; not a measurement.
{"formula": "CuNbO3", "space_group": "P-1", "property": "relaxed structure and formation energy", "method": {"name": "r²SCAN", "program": "dft", "known_error": "On oxides and halides in our tests, it missed measured formation enthalpies by 0.07 eV per atom and volumes by 1% on average. Its competing phases and elements may have used any of our builds. Put on one zero, their energies agreed within 0.13 meV per atom in nine of ten, but about one magnetic run in fifty ended in another state."}, "notes": ["The hull is built from a list of measured and predicted phases of these elements, in the same method. Most of those were relaxed by a learned potential and then loosely by DFT, which in a few left the potential's cell as it was.", "In our tests the cohesive energies of 22 transition metals missed by 0.4 eV per atom on average, and a compound carries its elements' errors in proportion.", "A label such as O1 counts that element's sites, in the structure's order.", "The formation energy is relative to fcc Cu, bcc Nb and O₂ molecules.", "r²SCAN binds monovalent Cu in oxides too weakly against divalent Cu and the metal, by about 0.1 eV for each Cu atom in our test against measurement. So it makes Cu₂O unstable against CuO and Cu, though the real one is stable.", "r²SCAN puts Cu's and Ag's filled d levels too high, so such a compound's gap is typically 0.8 to 1.5 eV too narrow, and can close."], "structure": {"cell": {"a": 5.219, "b": 5.282, "c": 5.474, "alpha": 99.1, "beta": 104.48, "gamma": 116.24}, "sites": [["Cu", "2i", 0.2363, 0.2837, 0.0824], ["Nb", "2i", 0.1628, 0.8161, 0.4626], ["O", "2i", 0.0624, 0.4182, 0.3048], ["O", "2i", 0.2063, 0.1747, 0.7271], ["O", "2i", 0.4135, 0.0692, 0.2952]], "relaxed_in": "r²SCAN", "before_relaxation": {"source": "a calculated one from the Alexandria database", "space_group": "P-1", "cell": {"a": 5.284, "b": 5.325, "c": 5.637, "alpha": 99.45, "beta": 104.48, "gamma": 114.27}, "sites": [["Cu", "2i", 0.2193, 0.272, 0.0816], ["Nb", "2i", 0.1769, 0.8236, 0.4884], ["O", "2i", 0.0684, 0.4231, 0.3123], ["O", "2i", 0.1843, 0.158, 0.7342], ["O", "2i", 0.4099, 0.0707, 0.3009]]}}, "values": {"formation_energy_eV_per_atom": -2.095, "energy_above_hull_meV_per_atom": 82, "cohesive_energy_eV_per_atom": 5.86, "band_gap_eV": 1.35, "gap_is_direct": false, "least_direct_gap_eV": 1.52, "density_g_per_cm3": 5.45, "volume_Å3_per_atom": 12.46, "magnetic_order": "none", "dimensions_of_bonding": 3, "is_polar": false, "nearest_neighbours_Å": {"Cu–O": 1.88, "Nb–O": 1.91}, "neighbours": {"Cu": "3 O (1 at 1.88, 1 at 1.91 and 1 at 2.07 Å) and 1 Cu at 2.72 Å [CuO₃, with angles of 103, 110 and 143°]", "Nb": "6 O at 1.91 to 2.12 Å [NbO₆ octahedron, uneven bonds, angles 77 to 108°]", "O1": "1 Cu at 1.91 Å and 2 Nb at 1.91 and 2.12 Å", "O2": "1 Cu at 1.88 Å and 2 Nb at 1.97 and 2.08 Å", "O3": "2 Nb at 1.94 and 2.03 Å and 1 Cu at 2.07 Å"}, "shortest_distances_of_other_pairs_Å": {"Cu–Nb": 2.99, "Nb–Nb": 3.05}, "lowest_mixture_of_other_formulas": [{"formula": "Nb2O5", "space_group": "C2/c", "share_of_atoms": 0.7, "formation_energy_eV_per_atom": -2.889, "structure_is_from": "the Materials Project"}, {"formula": "CuO", "space_group": "C2/c", "share_of_atoms": 0.2, "formation_energy_eV_per_atom": -0.771, "structure_is_from": "the Materials Project"}, {"formula": "Cu", "share_of_atoms": 0.1}], "energy_above_that_mixture_meV_per_atom": 82}, "measured": ["Measured on NbCuO3 (C2/m): band gap 2.0 eV.", "Measured on CuNbO3 (phase not stated): band gap 2.0 eV (approximate).", "Measured on CuNbO3 (C2/m): smallest direct gap 2.09 eV (powder, diffuse reflectance).", "Measured on NbCuO3 (C2/m): volume 13.54 Å³/atom (diffraction)."], "notes_on_the_results": {"notes": ["DFT reaches this structure both by itself and after a learned potential has taken the relaxation's first steps. No distortion of lower symmetry was looked for, except any that an order of spins or orbitals brings, so the crystal may be unstable against one.", "Through its 3 O, Cu shares corners with 6 Nb. Through its 6 O, Nb shares edges with 3 Nb, and corners with 6 Cu.", "Another structure of this formula, a measured one (COD 1530352) in space group C2/m, lies 49 meV per atom below the crystal. That structure has a formation energy of −2.144 eV per atom and 13.7 Å³ per atom, and is listed with 20 atoms in its primitive cell. On its own mesh of k-points, that structure's gap is 1.2 eV in r²SCAN.", "No moments survive from a start with parallel spins.", "The band gap is indirect, from a point near k = (−0.34, 0.45, 0.09) to a point near k = (0.41, 0.11, −0.32). The least direct gap lies at a point near k = (0.46, 0.04, −0.39). Here k is in the reciprocal axes of the conventional cell."]}, "run_times": {"relaxation_and_ground_state": ["The learned potential PET-MAD, first guess at the structure, which DFT may not use (10 atoms): 18 s on 4 vCPUs (AMD EPYC).", "r²SCAN single point, 2 runs (10 atoms, spin-polarised): 11 s (96 k-points) and 15 s (80 k-points) on 4 vCPUs (AMD EPYC).", "r²SCAN single point (10 atoms, 7×7×7 k-mesh): 15 s on 16 vCPUs (AMD EPYC).", "r²SCAN relaxation (10 atoms, 96 k-points, 7 steps): 9 s on 16 vCPUs (AMD EPYC).", "r²SCAN relaxation (10 atoms, 48 k-points, 9 steps): 21 s on 4 vCPUs (AMD EPYC).", "r²SCAN single point with band energies (10 atoms, 96 k-points, bands at 260 k-points): 8 s on 16 vCPUs (AMD EPYC).", "r²SCAN single point with band energies, 2 runs (10 atoms, 96 k-points): 12 s (bands at 45 k-points) and 15 s (bands at 77 k-points) on 4 vCPUs (AMD EPYC).", "Together these used 15 vCPU-minutes."]}}